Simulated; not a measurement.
{"formula": "BaSr5Te6", "space_group": "C2/m", "property": "phonon spectrum", "method": {"name": "harmonic phonons by finite displacements in r²SCAN+rVV10", "program": "The DFT code for the forces and phonopy 4.13 for the interpolation, with our own scripts for the force constants and sums", "known_error": "In our tests of r²SCAN on insulators without moments, the highest optical frequency at Γ, without any longitudinal shift, was typically 1.3% from the measured one (91 crystals) and the entropy at 298 K 1.2% (62), with nine in ten within about 6 and 4%, but one soft polar mode was 30% too low."}, "notes": ["The force constants are from frozen waves at 6 distinct wavevectors, on a superlattice that is at least 16 Å across.", "The LO–TO splitting is from Born charges and ε∞ found by perturbation theory with r²SCAN.", "The optical frequencies at Γ are without the shift of the longitudinal modes.", "The sums over the modes are given whether or not the crystal survives to each temperature, and leave out anharmonicity and thermal expansion.", "An instability between the calculated wavevectors could be missed, as could a weak one to a uniform strain.", "The Debye temperature is that of a Debye spectrum with the same mean frequency, and can lie far from the usual one, which rests on the sound waves.", "The dispersion's lines are in the reciprocal axes of the conventional cell, and run from Γ up to the wave that doubles the primitive cell. A point with * is interpolated, which is least sure for the lowest branches, and can make a real mode imaginary. At ζ = 0 the longitudinal modes have their shift for that direction.", "Wavevectors q are in the reciprocal axes of the conventional cell. After ≡ comes the shortest equivalent one.", "The values leave out spin–orbit coupling.", "The remaining notes are on the crystal's structure and ground state.", "The gap in r²SCAN+rVV10 is typically 20 to 30% too narrow, by our tests.", "With spin–orbit coupling a gap in r²SCAN+rVV10 is usually too narrow, so it needn't be nearer the real one than the gap without."], "structure": {"cell": {"a": 8.24, "b": 14.271, "c": 8.238, "beta": 109.49}, "sites": [["Ba", "2a", 0, 0, 0], ["Sr", "2d", 0, 0.5, 0.5], ["Sr", "4g", 0, 0.3328, 0], ["Sr", "4h", 0, 0.1651, 0.5], ["Te", "4i", 0.2562, 0, 0.746], ["Te", "8j", 0.2446, 0.3296, 0.7455]], "relaxed_in": "r²SCAN+rVV10", "starting_structure": "a calculated one from the Alexandria database"}, "values": {"has_imaginary_modes": false, "highest_frequency_cm-1": 164, "optical_frequencies_at_gamma_cm-1": [63, 66, 66, 67, 71, 71, 73, 75, 85, 87, 90, 92, 92, 93, 95, 100, 101, 104, 104, 108, 110, 115, 115, 117, 120, 120, 120, 124, 125, 128, 129, 132, 145], "highest_longitudinal_frequency_at_gamma_cm-1": 164, "frequencies_at_zone_boundary_cm-1": {"q = (1, 0, 0) ≡ (0, 1, 0)": [38, 40, 48, 48, 61, 62, 66, 68, 71, 72, 73, 76, 76, 85, 86, 90, 91, 92, 99, 102, 104, 105, 108, 111, 116, 118, 119, 120, 121, 124, 125, 128, 132, 145, 145, 152], "q = (1/2, 1/2, 0)": [40, 43, 56, 57, 57, 62, 62, 65, 73, 77, 77, 81, 81, 82, 83, 84, 85, 90, 104, 106, 108, 109, 110, 115, 115, 117, 117, 119, 123, 123, 126, 128, 128, 134, 144, 150], "q = (1/2, 1/2, 1/2)": [45, 47, 48, 48, 52, 53, 54, 55, 71, 75, 75, 85, 86, 87, 89, 92, 92, 93, 95, 105, 106, 108, 108, 114, 115, 117, 117, 118, 120, 124, 127, 129, 130, 139, 142, 147], "q = (1, 0, 1/2) ≡ (0, 1, 1/2)": [47, 47, 50, 50, 61, 61, 62, 62, 64, 66, 73, 77, 81, 85, 94, 94, 99, 100, 102, 104, 104, 106, 110, 114, 115, 116, 118, 120, 120, 123, 128, 129, 132, 133, 135, 141], "q = (0, 0, 1/2)": [50, 50, 51, 51, 63, 64, 68, 68, 68, 69, 70, 73, 73, 76, 91, 92, 96, 96, 102, 103, 104, 105, 110, 110, 114, 116, 120, 120, 120, 121, 126, 126, 129, 132, 154, 160]}, "dispersion_cm-1": {"(ζ, 0, 0)": {"ζ = 0": [0, 0, 0, 63, 66, 66, 67, 71, 71, 73, 75, 85, 87, 90, 92, 92, 93, 95, 100, 102, 105, 105, 108, 110, 115, 115, 120, 120, 120, 124, 124, 128, 129, 131, 145, 163], "ζ = 1/2*": [47, 48, 51, 51, 62, 62, 63, 65, 66, 69, 72, 73, 76, 84, 92, 93, 98, 98, 103, 104, 104, 106, 110, 112, 115, 115, 118, 118, 123, 125, 125, 126, 130, 131, 138, 156], "ζ = 1": [38, 40, 48, 48, 61, 62, 66, 68, 71, 72, 73, 76, 76, 85, 86, 90, 91, 92, 99, 102, 104, 105, 108, 111, 116, 118, 119, 120, 121, 124, 125, 128, 132, 145, 145, 152]}, "(0, ζ, 0)": {"ζ = 0": [0, 0, 0, 63, 66, 66, 67, 71, 71, 73, 75, 85, 87, 90, 92, 92, 93, 95, 100, 101, 104, 104, 108, 110, 115, 117, 120, 120, 120, 121, 125, 128, 129, 132, 145, 163], "ζ = 1/2*": [20, 32, 40, 54, 55, 63, 64, 66, 71, 76, 78, 80, 81, 86, 91, 91, 93, 97, 99, 100, 102, 106, 110, 114, 115, 116, 117, 120, 122, 124, 125, 131, 132, 135, 141, 160], "ζ = 1": [38, 40, 48, 48, 61, 62, 66, 68, 71, 72, 73, 76, 76, 85, 86, 90, 91, 92, 99, 102, 104, 105, 108, 111, 116, 118, 119, 120, 121, 124, 125, 128, 132, 145, 145, 152]}, "(0, 0, ζ)": {"ζ = 0": [0, 0, 0, 63, 66, 66, 67, 71, 71, 73, 75, 85, 87, 90, 92, 92, 93, 95, 100, 101, 104, 104, 108, 110, 115, 117, 120, 120, 120, 124, 124, 128, 129, 131, 144, 164], "ζ = 1/4*": [26, 27, 36, 64, 64, 65, 68, 70, 71, 71, 72, 75, 76, 92, 93, 93, 94, 97, 101, 101, 104, 104, 107, 109, 116, 116, 119, 120, 121, 123, 125, 127, 128, 132, 149, 162], "ζ = 1/2": [50, 50, 51, 51, 63, 64, 68, 68, 68, 69, 70, 73, 73, 76, 91, 92, 96, 96, 102, 103, 104, 105, 110, 110, 114, 116, 120, 120, 120, 121, 126, 126, 129, 132, 154, 160]}}, "density_of_states": {"bin_width_cm-1": 10, "percent_of_modes": [0, 0, 1, 2, 4, 7, 9, 9, 9, 9, 11, 15, 13, 5, 3, 2, 0]}, "mean_frequency_cm-1": 95, "mean_frequency_by_element_cm-1": {"Ba": 89, "Sr": 104, "Te": 88}, "debye_temperature_of_the_mean_frequency_K": 182, "widest_gap_cm-1": 0, "zero_point_energy_meV_per_atom": 17.7, "vibrational_free_energy_meV_per_atom": {"50 K": 16, "100 K": 9, "200 K": -22, "298 K": -64, "600 K": -239, "1000 K": -530}, "vibrational_entropy_J_per_K_mol_atoms": {"50 K": 8.2, "100 K": 20.7, "200 K": 36.5, "298 K": 46.2, "600 K": 63.4, "1000 K": 76.1}, "isochoric_heat_capacity_J_per_K_mol_atoms": {"50 K": 14.0, "100 K": 21.2, "200 K": 23.9, "298 K": 24.5, "600 K": 24.8, "1000 K": 24.9}, "isochoric_specific_heat_at_298_K_J_per_g_K": 0.219, "mean_on_site_force_constant_N_per_m": {"Ba": 71, "Sr": 60, "Te": 65}, "rms_displacement_along_one_axis_at_298_K_Å": {"Ba": 0.109, "Sr": 0.112, "Te": 0.108}, "rms_displacement_along_one_axis_at_0_K_Å": {"Ba": 0.04, "Sr": 0.046, "Te": 0.041}, "rms_displacement_by_axis_at_298_K_Å": {"Ba": {"a": 0.108, "b": 0.109, "c": 0.108}, "Sr": {"a": 0.112, "b": 0.112, "c": 0.112}, "Te": {"a": 0.108, "b": 0.108, "c": 0.108}}}, "ground_state": {"method": "r²SCAN+rVV10", "program": "dft", "energy_above_hull_meV_per_atom": 7, "magnetic_order": "none"}, "notes_on_the_results": {"notes": ["The zone's boundary is listed only where a wave doubles the cell. The softest mode there has 53% of its kinetic energy on Te, 24% on Sr and 23% on Ba.", "The spectrum has no gap wider than 6 cm⁻¹."]}, "run_times": {"this_property": ["r²SCAN+rVV10 single point (12 atoms, 4×4×4 k-mesh): 42 s on 4 vCPUs (Intel Xeon).", "r²SCAN+rVV10 single point, 98 runs: from 11 s (12 atoms, 4×4×4 k-mesh) to 38 s (24 atoms, 32 k-points) on 16 vCPUs (AMD EPYC), summing to 41 min.", "r²SCAN DFPT permittivity and Born charges with their ground state (12 atoms, 36 k-points, further k-points of its own for the field's response): 65 s on 16 vCPUs (AMD EPYC).", "phonopy, phonon spectrum and thermal properties from given force constants (12 atoms): 3 s on 4 vCPUs (AMD EPYC).", "phonopy, phonon density of states from given force constants (12 atoms): 2 s on 4 vCPUs (AMD EPYC).", "phonopy, phonon dispersion from given force constants (12 atoms): 2 s on 4 vCPUs (AMD EPYC).", "Together these used 11 vCPU-hours."]}}